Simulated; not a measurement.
{"material": "amorphous BNbO₄ on GaN", "family": "amorphous insulators on GaN and silicon carbide", "design": {"channel": "GaN", "host": "B", "guest": "Nb", "share": 0.5, "nitrogen": 0}, "what": "one cell of amorphous BNbO₄", "formula": "Nb18B18O72", "method": "Quenched from the melt with the learned potential PET-MAD, which also gave the vibrations, and relaxed with its cell in r²SCAN (our DFT code). The gap with vibrations is from one snapshot, so its difference from the gap at rest is noisy. A gap is at Γ. It passes over one filled level for every 20 anions, and up to as many empty ones that are spread over fewer than ten atoms. The number of empty levels that are passed over is 0 in r²SCAN, 0 in HSE06, and in dielectric-dependent PBE0 0 at rest and 4 in the snapshot. So those four gaps may not all end on the same level. With no empty level passed over in each, and the same filled ones, the gaps would be 3.45, 4.55, 6.15 and 5.67 eV. Our DFT code is version 0.2.0, and VASP is version 6.6.1, in our patched build r10. PET-MAD gives forces in two ways, as the gradient of its energy and by a quicker direct prediction, which needn't agree with it. This cell was quenched with the gradient, and the glasses in the method's own check against measurements with the direct forces. The optical permittivity is from r²SCAN in VASP.", "check_against_measurements": {"summary": "Barriers for holes were compared with 18 photoemission values from three groups, mostly of simple oxides on GaN. A change of insulator within one group's values was 0.63 eV off, against 1.03 eV for predicting no change, but among the metal oxides alone it was hardly better than predicting no change. Barriers for electrons failed the same check (1.6 eV off, no better than no change), and oxynitrides, the interface's own dipole and the other properties are unchecked.", "properties": {"barrier for holes": {"bar": "missed, with an error in a change of 0.63 eV, where 0.5 was allowed and predicting no change gives 1.03", "least_change_taken_as_resolved": "0.65 eV"}}, "failed": {"barrier for electrons": "an error in a change of 1.63 eV, against a bar of 0.50 and 1.60 for predicting no change"}}, "known_limit": "Against 12 measured cases on GaN and SiC, ten of this method's conduction edges were within about 0.8 eV, as often high as low. MgO's was about 3 eV too low, and that of an oxide of Al and Ti 1.5 eV too high. So a change in the barrier for electrons between insulators was no better than predicting none.", "caveats": ["By our own rule, a cell is partly crystallised if its cations' strongest Bragg peak is over half a perfect crystal's. Glassy ones have 0.15 to 0.4 of it, and some lie between.", "The hybrid's gaps of these glasses can miss those of real films by about 2 eV either way. Silica's is 9.9 eV against a measured 8.9 (Afanas'ev and Stesmans, 2000), and MgO's barriers on GaN are 2.3 eV for holes and 0.1 for electrons, against a measured 1.2 and 2.8 (Supardan and colleagues, 2019)."], "quench_ps": 13.8, "partly_crystallised": false, "density_g_cm3": 2.765, "optical_permittivity_zz": 2.962, "gap_ev": {"r2scan": 3.447, "hse06": 4.55, "dielectric_dependent_pbe0": 6.155, "dielectric_dependent_pbe0_with_vibrations": null}, "cations": {"B": {"anions_around": 3.056, "median_bond_angstrom": 1.371}, "Nb": {"anions_around": 5.278, "median_bond_angstrom": 1.934}}, "largest_force_left_ev_angstrom": 0.754, "structure_from_learned_potential": {"lattice_angstrom": [[12.423, 0.0, 0.0], [0.0, 12.423, 0.0], [0.0, 0.0, 12.423]], "sites_fractional": [["Nb", 0.7199, 0.3227, 0.8461], ["O", 0.4208, 0.6991, 0.1046], ["O", 0.016, 0.6269, 0.275], ["Nb", 0.8338, 0.7237, 0.5902], ["B", 0.6094, 0.9354, 0.0145], ["Nb", 0.6054, 0.4536, 0.0827], ["O", 0.7361, 0.3365, 0.4032], ["Nb", 0.0829, 0.2354, 0.2538], ["B", 0.1486, 0.6159, 0.9579], ["O", 0.5897, 0.8181, 0.4072], ["B", 0.6668, 0.8294, 0.3259], ["O", 0.6301, 0.2087, 0.7898], ["O", 0.9529, 0.4786, 0.1041], ["B", 0.7135, 0.6818, 0.1813], ["B", 0.545, 0.9888, 0.8336], ["B", 0.8867, 0.2853, 0.6243], ["Nb", 0.1678, 0.9474, 0.8533], ["O", 0.0376, 0.1059, 0.2992], ["B", 0.5998, 0.7888, 0.5097], ["O", 0.7516, 0.2163, 0.2059], ["O", 0.8863, 0.6583, 0.9792], ["O", 0.2157, 0.0061, 0.4901], ["O", 0.479, 0.2289, 0.674], ["Nb", 0.8044, 0.6133, 0.8641], ["O", 0.1126, 0.5275, 0.8982], ["O", 0.0978, 0.8082, 0.789], ["B", 0.1116, 0.5441, 0.6061], ["O", 0.0934, 0.6534, 0.0432], ["O", 0.7972, 0.4611, 0.8557], ["O", 0.2703, 0.3366, 0.7349], ["O", 0.6006, 0.4144, 0.7746], ["O", 0.6587, 0.3407, 0.9789], ["O", 0.6658, 0.9723, 0.1032], ["O", 0.6914, 0.7337, 0.5458], ["Nb", 0.8959, 0.0832, 0.8981], ["O", 0.9572, 0.3066, 0.2368], ["O", 0.5107, 0.3999, 0.1658], ["O", 0.8749, 0.0291, 0.3758], ["O", 0.2887, 0.1557, 0.5809], ["B", 0.9858, 0.0514, 0.3951], ["O", 0.8361, 0.9934, 0.1925], ["O", 0.4142, 0.7333, 0.8842], ["O", 0.5052, 0.0672, 0.7677], ["O", 0.8517, 0.5662, 0.5432], ["Nb", 0.1492, 0.4025, 0.8186], ["O", 0.1667, 0.3357, 0.337], ["O", 0.8207, 0.6658, 0.1839], ["O", 0.8208, 0.0173, 0.0059], ["O", 0.0782, 0.5385, 0.4996], ["B", 0.234, 0.2875, 0.4089], ["O", 0.0241, 0.9945, 0.867], ["O", 0.5291, 0.6316, 0.7113], ["B", 0.816, 0.9788, 0.301], ["O", 0.5813, 0.832, 0.0105], ["O", 0.1466, 0.6434, 0.6403], ["Nb", 0.1773, 0.7895, 0.667], ["O", 0.645, 0.624, 0.1127], ["O", 0.8588, 0.6636, 0.7288], ["O", 0.0581, 0.2919, 0.8415], ["O", 0.7945, 0.3351, 0.6614], ["O", 0.2458, 0.6565, 0.9228], ["O", 0.2256, 0.337, 0.9399], ["B", 0.5397, 0.1694, 0.7456], ["O", 0.2205, 0.9521, 0.7197], ["O", 0.6746, 0.6678, 0.8804], ["O", 0.1091, 0.4614, 0.6758], ["O", 0.9649, 0.0072, 0.6257], ["O", 0.6635, 0.7552, 0.2465], ["Nb", 0.5222, 0.6868, 0.0129], ["Nb", 0.7992, 0.4221, 0.5101], ["Nb", 0.958, 0.6146, 0.1183], ["Nb", 0.8004, 0.3342, 0.2578], ["O", 0.6575, 0.4786, 0.5579], ["O", 0.9292, 0.7313, 0.4695], ["B", 0.2442, 0.1102, 0.4913], ["Nb", 0.4719, 0.7702, 0.7256], ["O", 0.4281, 0.4321, 0.6084], ["B", 0.3064, 0.7471, 0.9178], ["O", 0.5408, 0.886, 0.7918], ["B", 0.1294, 0.9385, 0.4756], ["O", 0.1374, 0.8425, 0.5336], ["O", 0.2106, 0.0907, 0.9175], ["O", 0.736, 0.4396, 0.1745], ["B", 0.9637, 0.1106, 0.5854], ["O", 0.9984, 0.1601, 0.9873], ["O", 0.838, 0.008, 0.7722], ["B", 0.8841, 0.9616, 0.6849], ["O", 0.3283, 0.7662, 0.6881], ["O", 0.8505, 0.8626, 0.6476], ["O", 0.0436, 0.953, 0.4146], ["O", 0.2917, 0.3394, 0.4839], ["O", 0.5218, 0.534, 0.9806], ["O", 0.8802, 0.4741, 0.3715], ["O", 0.1578, 0.2185, 0.122], ["Nb", 0.5532, 0.4892, 0.6623], ["O", 0.9287, 0.3404, 0.5378], ["O", 0.7337, 0.9138, 0.3366], ["O", 0.8291, 0.2192, 0.8699], ["Nb", 0.968, 0.5917, 0.4103], ["Nb", 0.1404, 0.2124, 0.9697], ["B", 0.7718, 0.9958, 0.1054], ["O", 0.9263, 0.1885, 0.6565], ["O", 0.5213, 0.8056, 0.5847], ["O", 0.9955, 0.1306, 0.4843], ["O", 0.2324, 0.1751, 0.4008], ["O", 0.2632, 0.849, 0.9285], ["O", 0.5844, 0.0084, 0.9335], ["Nb", 0.3506, 0.2919, 0.6221]]}, "structure_after_r2scan": {"lattice_angstrom": [[12.963, 0.336, 0.167], [0.336, 12.012, -0.201], [0.167, -0.201, 11.657]], "sites_fractional": [["Nb", 0.6979, 0.3052, 0.8278], ["O", 0.446, 0.6772, 0.1657], ["O", 0.0089, 0.6287, 0.2533], ["Nb", 0.8207, 0.6868, 0.6191], ["B", 0.5941, 0.9587, 0.0584], ["Nb", 0.6058, 0.4212, 0.0763], ["O", 0.761, 0.3146, 0.3986], ["Nb", 0.0684, 0.2251, 0.2574], ["B", 0.1423, 0.6251, 0.9515], ["O", 0.5948, 0.8478, 0.436], ["B", 0.6728, 0.8411, 0.3507], ["O", 0.626, 0.1941, 0.7481], ["O", 0.9359, 0.4817, 0.0926], ["B", 0.7282, 0.7286, 0.1714], ["B", 0.5136, 0.0242, 0.8829], ["B", 0.8906, 0.258, 0.6416], ["Nb", 0.1553, 0.9279, 0.8403], ["O", 0.0379, 0.0873, 0.2994], ["B", 0.6146, 0.8127, 0.5418], ["O", 0.7317, 0.229, 0.1694], ["O", 0.8487, 0.6441, 0.9597], ["O", 0.2527, 0.0146, 0.4197], ["O", 0.4642, 0.2285, 0.665], ["Nb", 0.7207, 0.6086, 0.9123], ["O", 0.1179, 0.5333, 0.8868], ["O", 0.1323, 0.7817, 0.7654], ["B", 0.1417, 0.5566, 0.5797], ["O", 0.0675, 0.6777, 0.0204], ["O", 0.7427, 0.4527, 0.9011], ["O", 0.2826, 0.3524, 0.7055], ["O", 0.5929, 0.4161, 0.7504], ["O", 0.6118, 0.3027, 0.9598], ["O", 0.6763, 0.9672, 0.1298], ["O", 0.6989, 0.7377, 0.5543], ["Nb", 0.8901, 0.0768, 0.8965], ["O", 0.9395, 0.2835, 0.2201], ["O", 0.502, 0.4038, 0.1651], ["O", 0.9109, 0.9787, 0.3958], ["O", 0.335, 0.1655, 0.5053], ["B", 0.0126, 0.0188, 0.4014], ["O", 0.8403, 0.9943, 0.2122], ["O", 0.4049, 0.7328, 0.9305], ["O", 0.4774, 0.1119, 0.822], ["O", 0.8871, 0.5415, 0.5794], ["Nb", 0.1564, 0.4054, 0.7941], ["O", 0.1084, 0.3589, 0.3466], ["O", 0.8308, 0.7112, 0.1806], ["O", 0.8199, 0.0236, 0.0195], ["O", 0.0891, 0.5716, 0.4805], ["B", 0.1937, 0.3184, 0.4007], ["O", 0.017, 0.9721, 0.8692], ["O", 0.5191, 0.631, 0.6751], ["B", 0.8355, 0.9596, 0.3237], ["O", 0.5303, 0.8747, 0.075], ["O", 0.2165, 0.6297, 0.6032], ["Nb", 0.2319, 0.7832, 0.642], ["O", 0.6787, 0.7053, 0.0705], ["O", 0.7587, 0.6295, 0.7522], ["O", 0.0653, 0.2967, 0.811], ["O", 0.8013, 0.3195, 0.6773], ["O", 0.244, 0.6527, 0.947], ["O", 0.2211, 0.3304, 0.9241], ["B", 0.5221, 0.1779, 0.7448], ["O", 0.2128, 0.9514, 0.6994], ["O", 0.6022, 0.7229, 0.8644], ["O", 0.1169, 0.478, 0.6547], ["O", 0.965, 0.9629, 0.6308], ["O", 0.6641, 0.7654, 0.2627], ["Nb", 0.5156, 0.7166, 0.0495], ["Nb", 0.824, 0.409, 0.5105], ["Nb", 0.944, 0.624, 0.0954], ["Nb", 0.7951, 0.3327, 0.2396], ["O", 0.6895, 0.486, 0.5452], ["O", 0.8952, 0.7153, 0.4628], ["B", 0.2652, 0.1239, 0.4329], ["Nb", 0.4976, 0.7804, 0.7692], ["O", 0.4562, 0.4203, 0.5443], ["B", 0.297, 0.7469, 0.9421], ["O", 0.4867, 0.9214, 0.8444], ["B", 0.1873, 0.9298, 0.4386], ["O", 0.2308, 0.8381, 0.4928], ["O", 0.1933, 0.0844, 0.9001], ["O", 0.7192, 0.4551, 0.1749], ["B", 0.9702, 0.0725, 0.6014], ["O", 0.9895, 0.1685, 0.9625], ["O", 0.8346, 0.9783, 0.7798], ["B", 0.8948, 0.9174, 0.7016], ["O", 0.3583, 0.7713, 0.7101], ["O", 0.8861, 0.8028, 0.6908], ["O", 0.0888, 0.9284, 0.4093], ["O", 0.2574, 0.3678, 0.4715], ["O", 0.5804, 0.5588, 0.9938], ["O", 0.879, 0.4732, 0.3699], ["O", 0.1402, 0.2171, 0.1169], ["Nb", 0.5617, 0.4913, 0.6248], ["O", 0.9357, 0.3064, 0.5487], ["O", 0.7507, 0.909, 0.3665], ["O", 0.8034, 0.2078, 0.8751], ["Nb", 0.9691, 0.5952, 0.398], ["Nb", 0.1299, 0.2145, 0.9513], ["B", 0.7754, 0.9989, 0.1239], ["O", 0.9256, 0.1555, 0.6799], ["O", 0.5582, 0.8443, 0.6383], ["O", 0.0145, 0.0984, 0.502], ["O", 0.2071, 0.2016, 0.3698], ["O", 0.2491, 0.851, 0.9412], ["O", 0.5755, 0.0362, 0.9755], ["Nb", 0.3623, 0.3068, 0.5796]]}, "notes_on_the_results": {"why_null": "Values of dielectric_dependent_pbe0_with_vibrations that aren't known to be sound are left out."}, "run_times": ["r²SCAN and HSE06 on the channel's crystal in our DFT code (4 atoms): 11 s on 16 vCPUs (Intel Xeon).", "melt and quench of the insulator on the channel with PET-MAD, 10 runs (291 atoms): 758 to 3,425 s each on 16 vCPUs (AMD EPYC, Intel Xeon).", "r²SCAN relaxation of the stack in our DFT code, 10 runs (381 atoms): 578 to 895 s each on 16 vCPUs (Intel Xeon).", "melt, quench and vibrations of the glass with PET-MAD, on its energy's gradient, 6 runs (108 atoms): 3,241 to 3,745 s each on 4 vCPUs (AMD EPYC).", "r²SCAN relaxation of the glass in our DFT code, 6 runs (108 atoms): 176 to 920 s each on 16 vCPUs (AMD EPYC, Intel Xeon).", "levels of the glass in our DFT code, once with HSE06 and twice with dielectric-dependent PBE0, 6 runs (108 atoms): 249 to 489 s each on 16 vCPUs (AMD EPYC, Intel Xeon)."]}